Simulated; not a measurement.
{"formula": "LaF3", "space_group": "P6_3cm", "property": "Seebeck coefficient against doping and temperature", "of": {"carriers": "electrons"}, "method": {"name": "Boltzmann equation at a constant relaxation time, on HSE06's bands with spin–orbit coupling, as our own script fitted them to its levels and r²SCAN's", "program": "The DFT code and BoltzTraP2 26.3.1", "known_error": "In our only tests with gaps over 1 eV in r²SCAN, on three oxides and TiCoSb, whose gaps reach 2.2 eV, it fell short of all 14 measured coefficients, typically by a third."}, "notes": ["BoltzTraP2 interpolated the bands from 43 k-points that symmetry leaves distinct, and misses further points near the edges by about 1 meV.", "Each mass is that of one parabolic band with as many electrons and the same conductivity or Seebeck coefficient.", "The values without an axis are for grains of all orientations side by side.", "While one sign of carrier conducts, the coefficient depends on how the relaxation time changes with energy, and not on its length. The second set of values has scattering in proportion to the density of states, which in doped crystals missed measurements by more, nearly always falling short, and sometimes had the wrong sign.", "Doping only moves the Fermi level in the static crystal's bands, which is crude at 10²¹ per cm³. Phonon drag and polarons are left out, and whether the crystal can be so doped or so heated isn't calculated.", "The remaining notes are on the crystal's structure and ground state.", "The gap of a halide in r²SCAN is typically 25 to 35% too narrow, by our tests."], "caution": "Some of these results are doubtful; see the notes after them.", "values": {"net_doping_per_cm3": [1e+18, 1e+19, 1e+20, 1e+21], "seebeck_coefficient_microvolt_per_K": {"300 K": [-816, -617, -419, -219], "600 K": [-893, -694, -496, -298], "900 K": [-935, -736, -538, -339]}, "seebeck_coefficient_with_scattering_by_density_of_states_microvolt_per_K": {"300 K": [-787, -589, -390, -191], "600 K": [-864, -666, -467, -268], "900 K": [-907, -708, -510, -311]}, "seebeck_coefficient_by_axis_microvolt_per_K": {"a": {"300 K": [-812, -614, -415, -215], "600 K": [-889, -690, -492, -293], "900 K": [-931, -732, -534, -335]}, "c": {"300 K": [-892, -693, -495, -295], "600 K": [-948, -750, -551, -353], "900 K": [-976, -777, -579, -380]}}, "conductivity_over_relaxation_time_1e18_per_ohm_m_s": {"300 K": [0.00077, 0.0077, 0.076, 0.7], "600 K": [0.00025, 0.0025, 0.024, 0.23], "900 K": [0.00013, 0.0013, 0.013, 0.12]}, "conductivity_over_relaxation_time_by_axis_1e18_per_ohm_m_s": {"a": {"300 K": [0.0011, 0.011, 0.11, 1.0], "600 K": [0.00034, 0.0034, 0.034, 0.32], "900 K": [0.00017, 0.0017, 0.017, 0.17]}, "c": {"300 K": [9.7e-05, 0.00097, 0.0097, 0.096], "600 K": [5.3e-05, 0.00053, 0.0053, 0.052], "900 K": [3.4e-05, 0.00034, 0.0034, 0.033]}}, "fermi_level_above_the_conduction_band_bottom_eV": {"300 K": [-0.21, -0.15, -0.09, -0.03], "600 K": [-0.48, -0.37, -0.25, -0.13], "900 K": [-0.78, -0.6, -0.42, -0.24]}, "conductivity_mass_in_electron_masses": {"300 K": [37, 37, 37, 40], "600 K": [110, 110, 120, 120], "900 K": [220, 220, 220, 230]}, "seebeck_mass_in_electron_masses": {"300 K": [12, 12, 12, 11], "600 K": [11, 11, 11, 11], "900 K": [10, 10, 10, 10]}, "highest_power_factor_over_relaxation_time_1e10_W_per_m_K2_s": {"300 K": 3.3, "600 K": 2.1, "900 K": 1.4}, "doping_at_that_power_factor_per_cm3": {"300 K": 1e+21, "600 K": 1e+21, "900 K": 1e+21}, "seebeck_coefficient_at_that_power_factor_microvolt_per_K": {"300 K": -219, "600 K": -298, "900 K": -339}, "gap_of_these_bands_eV": 9.69}, "structure": {"cell": {"a": 7.179, "c": 7.348}, "sites": [["La", "6c", 0.3267, 0, 0], ["F", "2a", 0, 0, 0.0716], ["F", "4b", "1/3", "2/3", 0.4537], ["F", "6c", 0.2802, 0, 0.3312], ["F", "6c", 0.3755, 0, 0.6686]], "relaxed_in": "r²SCAN", "starting_structure": "a calculated one from the Materials Project"}, "ground_state": {"method": "r²SCAN", "program": "dft", "energy_above_hull_meV_per_atom": 0, "magnetic_order": "none"}, "notes_on_the_results": {"notes": ["The electrons are so heavy that they may hop rather than move in bands, which the calculation assumes.", "The bands are r²SCAN's, corrected by a fit to HSE06's own levels at 36 k-points. Near the edges the fit misses a point that is left out of it by about 3 meV, on average.", "The bands have a gap of 9.69 eV, against a gap of 6.95 eV in r²SCAN with spin–orbit coupling. HSE06 places f bands only roughly, so these results would be unreliable if the narrow f bands of La lay near a band edge, which this calculation doesn't tell.", "Within 0.3 eV of their bottom, the conduction bands have minima at A (one valley, shared by 2 bands), at Γ (one valley, 0.07 eV higher), at K (one valley, in one spin–orbit branch, 0.08 eV higher), at M (one valley, in one spin–orbit branch, 0.09 eV higher) and further off at other points. Near the conduction band's bottom the fit misses one of HSE06's own levels by 75 meV, so a valley there may be only the fit's, and the electrons' masses and coefficients may be well off. Valleys with a barrier of under 15 meV between them count as one. Where the coupling parts the spins, a valley that is named for a point may lie beside it.", "The highest power factor is sought among the dopings of 10¹⁷ to 10²¹ per cm³ that give the coefficient the carriers' own sign, and leave the Fermi level within 0.5 eV of the gap. At 300, 600 and 900 K it is still rising at one of those limits."]}, "run_times": {"this_property": ["r²SCAN+SOC single point with band energies, 4 runs (24 atoms, 48 k-points): from 13 s (bands at 5 k-points) to 72 s (bands at 52 k-points) on 16 vCPUs, summing to 2.1 min.", "Gaussian-process model of a hybrid's correction to the bands, 3 runs: 2 to 3 s each on 4 vCPUs (AMD EPYC), summing to 8 s.", "HSE06+SOC single point with band energies, 5 runs (24 atoms, 3×3×3 k-mesh, bands at 6 k-points, light settings): 5.0 to 6.4 min each on 32 vCPUs (Intel Xeon), summing to 29 min.", "BoltzTraP2, band interpolation and Boltzmann transport (24 atoms, 102 bands, 43 irreducible k-points): 18 s on 4 vCPUs (AMD EPYC).", "BoltzTraP2, band interpolation and search for valleys (24 atoms, 102 bands, 43 irreducible k-points): 6 s on 4 vCPUs (AMD EPYC).", "Together these used 16 vCPU-hours."]}}